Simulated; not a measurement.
{"formula": "Cs2SrCaAs2", "space_group": "P-4m2", "property": "electric field gradients and quadrupole couplings", "method": {"name": "r²SCAN+rVV10", "program": "dft", "known_error": "In our tests on 74 crystals, 83 quadrupole couplings of various elements lay typically 10% from the measured ones, and within 25% four times in five, though small ones can be far off."}, "notes": ["The gradients are for atoms at rest. Vzz is the tensor's principal value of largest size. A coupling is the size of eQVzz/h, for the isotope's tabulated quadrupole moment Q (Stone, IAEA, INDC(NDS)-0833, 2021).", "The remaining notes are on the crystal's structure and ground state.", "The gap in r²SCAN+rVV10 is typically 20 to 30% too narrow, by our tests."], "structure": {"cell": {"a": 5.291, "c": 8.228}, "sites": [["Cs", "2g", 0, 0.5, 0.3762], ["Sr", "1a", 0, 0, 0], ["Ca", "1b", 0.5, 0.5, 0], ["As", "2g", 0, 0.5, 0.8169]], "relaxed_in": "r²SCAN+rVV10", "starting_structure": "a calculated one from the Open Quantum Materials Database"}, "values": {"sites": {"Cs": {"Vzz_1e21_V_per_m2": -3.02, "asymmetry": 0.1, "isotope": "133Cs", "quadrupole_coupling_size_MHz": 0.251, "highest_NQR_line_MHz": 0.054}, "Sr": {"Vzz_1e21_V_per_m2": 4.67, "asymmetry": 0.0, "isotope": "87Sr", "quadrupole_coupling_size_MHz": 34.4, "highest_NQR_line_MHz": 5.73}, "Ca": {"Vzz_1e21_V_per_m2": 2.13, "asymmetry": 0.0, "isotope": "43Ca", "quadrupole_coupling_size_MHz": 2.1, "highest_NQR_line_MHz": 0.45}, "As": {"Vzz_1e21_V_per_m2": -4.46, "asymmetry": 0.09, "Vzz_axis": "at right angles to c", "isotope": "75As", "quadrupole_coupling_size_MHz": 33.6, "highest_NQR_line_MHz": 16.8}}}, "ground_state": {"method": "r²SCAN+rVV10", "program": "dft", "energy_above_hull_meV_per_atom": 12, "magnetic_order": "none"}, "notes_on_the_results": {"notes": ["Among the atoms of As, Vzz lies along 2 different directions.", "By Löwdin's projections, As's p orbital along the axis of Vzz holds 1.41 electrons, and the two across it 1.37 each on average. These counts move charge from anions to cations, so they compare only between sites with like neighbours, and to about 0.03 electron. In our tests an imbalance of under 0.2 electron followed the gradient poorly."]}, "run_times": {"this_property": ["r²SCAN+rVV10 single point with electric field gradients (6 atoms, 150 k-points): 22 s on 4 vCPUs (Intel Xeon).", "r²SCAN+rVV10 single point (6 atoms, 150 k-points): 28 s on 4 vCPUs (Intel Xeon).", "Together these used 3.3 vCPU-minutes."]}}